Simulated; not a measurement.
{"formula": "CaNi12B6", "space_group": "R-3m", "property": "Bader charges", "method": {"name": "r²SCAN, with Bader's analysis of the density", "program": "our DFT code", "known_error": "In our tests on over 100 crystals, our DFT code's and VASP's mean charges of an element differed by 0.01 e in the median, and by about 0.3 e at most, in perchlorates, where our DFT code's match a calculation with all the electrons."}, "notes": ["Sites are numbered by element in the order of the structure's list, and are given only where an element's atoms differ by 0.05 e or more.", "A Bader charge is not an oxidation state: in a salt it's usually smaller, and in an alloy it also counts how the atoms share the space.", "Our own script averages the atoms' charges, and gives any maximum of the density on a bond between two like atoms of a non-metal or metalloid to those atoms.", "Electrons between the atoms, as in an electride, count as an atom's unless the density has a maximum there."], "values": {"mean_charges_e": {"Ca": 1.46, "Ni": 0.01, "B": -0.27}, "charges_of_unlike_sites_e": {"Ni1": -0.01, "Ni2": 0.04}, "mean_basin_volumes_Å3": {"Ca": 12.8, "Ni": 10.7, "B": 8.0}}, "structure": {"cell": {"a": 9.448, "c": 7.328}, "sites": [["Ca", "3a", 0, 0, 0], ["Ni", "18g", 0.3689, 0, 0.5], ["Ni", "18h", 0.0897, 0.9103, 0.367], ["B", "18h", 0.1433, 0.8567, 0.6217]], "relaxed_in": "r²SCAN", "starting_structure": "a measured one from the Crystallography Open Database"}, "ground_state": {"method": "r²SCAN", "program": "our DFT code", "energy_above_hull_meV_per_atom": 0, "magnetic_order": "none"}, "run_times": {"this_property": ["Our DFT code, r²SCAN single point with Bader charges (19 atoms, 540 k-points): 17 s on 16 vCPUs (AMD EPYC)."]}}